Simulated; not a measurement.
{"formula": "Cu4Au4Zn3", "space_group": "Immm", "property": "orbital make-up of the electronic states", "method": {"name": "r²SCAN, with Löwdin's projections of the states", "program": "our DFT code", "known_error": "In our tests on 61 crystals, our DFT code and VASP agreed within 0.05 eV on a centre and 1 point on a share nine times in ten, but another choice of orbitals often changes a share by 10 to 60% of itself, and typically moves a centre by 0.1 eV, or by 0.3 for an early metal's d and 0.7 for a metal's p."}, "notes": ["Our DFT code projects the states on free atoms' orbitals, made orthogonal by Löwdin's method, and our own script averages over energy, so counts and shares are approximate.", "A shell's centre is the mean energy of the middle 80% of its filled states, over all its element's atoms, and its marks are the means around their 10% and 90% points. Its count includes its share of the bonds, so a formally empty shell has one too.", "In our tests against measurement (in arXiv:1505.05245 and arXiv:2007.11150), r²SCAN put the d states of Zn and Cd 1.6 to 3.2 eV too high.", "Energies are from the Fermi level, and states are counted down to −12 eV, or −17 for Zn 3d. A shell may have gaps between its marks, so its centre is a mean and needn't be a level. Weight in a distant band can pull a mark far out, and the centre too.", "Densities of states are of both spins, and are converged to about 5%, except beside narrow peaks and in dips. Those at the Fermi level are averaged over about 0.1 eV, so beside a steep edge they take in its tail.", "These states are calculated without spin–orbit coupling, which would split Au 5d."], "caution": "Some of these results are doubtful; see the notes after them.", "structure": {"cell": {"a": 2.941, "b": 3.362, "c": 31.73}, "sites": [["Cu", "4i", 0, 0, 0.096], ["Cu", "4i", 0, 0, 0.2685], ["Au", "4i", 0, 0, 0.1834], ["Au", "4i", 0, 0, 0.4517], ["Zn", "2a", 0, 0, 0], ["Zn", "4i", 0, 0, 0.3644]], "relaxed_in": "r²SCAN", "starting_structure": "a calculated one from the Alexandria database"}, "values": {"filled_shells": {"Cu 3d": {"electrons_per_atom": 9.8, "centre_eV": -2.81, "lower_mark_eV": -4.5, "upper_mark_eV": -1.9}, "Au 5d": {"electrons_per_atom": 9.8, "centre_eV": -5.06, "lower_mark_eV": -6.8, "upper_mark_eV": -2.9}, "Zn 3d": {"electrons_per_atom": 10.0, "centre_eV": -7.82, "lower_mark_eV": -8.2, "upper_mark_eV": -6.7}}, "states_at_the_fermi_level_per_eV_per_atom": 0.27, "mean_states_per_eV_per_atom_in_ranges_from_the_fermi_level": {"−1.5 to 0 eV": 0.31, "−0.3 to 0 eV": 0.28, "0 to 0.3 eV": 0.26, "0 to 1.5 eV": 0.23}, "shares_at_the_fermi_level_percent": {"Cu 3d": 12, "Au 5d": 9, "Zn 3d": 1, "the rest": 78}, "states_at_the_fermi_level_per_eV_per_atom_of_its_element": {"Cu 3d": 0.09, "Au 5d": 0.068, "Zn 3d": 0.007}}, "ground_state": {"method": "r²SCAN", "program": "our DFT code", "energy_above_hull_meV_per_atom": 16, "magnetic_order": "none"}, "notes_on_the_results": {"notes": ["Within 1.5 eV of the Fermi level the density of states, per eV and atom and averaged over about 0.1 eV, is highest (0.40) at the lower end of that range. Within 1.5 eV of the Fermi level it is lowest (0.21) at +1.45 eV.", "The rest of the states lies in shells that aren't named, such as most elements' outer s, or in no orbital, as between the atoms. At the Fermi level it is so large that the named shells are a poor description. Most metals' empty p shells aren't projected on, so their neighbours' counts and shares take in part of that weight."]}, "run_times": {"this_property": ["Our DFT code, r²SCAN single point with density of states (11 atoms, 12×12×12 k-mesh, 22×22×22 k-mesh for the density of states): 2.4 min on 16 vCPUs (AMD EPYC)."]}}